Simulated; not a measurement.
{"formula": "Sr3CaRhO6", "space_group": "R-3c", "property": "phonon spectrum", "method": {"name": "harmonic phonons by finite displacements in r²SCAN", "program": "The DFT code for the forces and phonopy 4.13 for the interpolation, with our own scripts for the force constants and sums", "known_error": "In our tests of r²SCAN on magnetic insulators, mostly with a U, the highest optical frequency at Γ, without any longitudinal shift, was typically 1% from the measured one and at worst 35% (17 crystals), and the entropy, which lacks the spins' part, up to 22% too low (4)."}, "notes": ["The force constants are from frozen waves at 6 distinct wavevectors, on a superlattice that is at least 13 Å across.", "The k-mesh stands for a supercell 38 Å across, and not the 48 or more that we aim at in a metal, to keep within our limits on one calculation's memory and time.", "Its magnetic state has less symmetry than its space group, as has any distortion that comes with it, which can split modes, and where it makes two kinds of one named point, the softer is listed.", "The sums over the modes are given whether or not the crystal survives to each temperature, and leave out anharmonicity, thermal expansion and the spins' part.", "An instability between the calculated wavevectors could be missed, as could a weak one to a uniform strain.", "The Debye temperature is that of a Debye spectrum with the same mean frequency, and can lie far from the usual one, which rests on the sound waves.", "The dispersion's lines are in the reciprocal axes of the conventional cell, and run from Γ up to the wave that doubles the primitive cell. A point with * is interpolated, which is least sure for the lowest branches, and can make a real mode imaginary. The moments make some equivalent directions unlike. Each line is only one of those, and its indices don't say which. Without the LO–TO splitting, its longitudinal modes may be too low at ζ = 0, and any interpolated point is less sure.", "Wavevectors q are in the reciprocal axes of the conventional cell.", "The remaining notes are on the crystal's structure and ground state.", "r²SCAN can choose the wrong magnetic order, or give one to a crystal that really has none."], "caution": "Some of these results are doubtful; see the notes after them.", "values": {"has_imaginary_modes": false, "highest_frequency_cm-1": 596, "optical_frequencies_at_gamma_cm-1": [116, 117, 117, 118, 118, 120, 124, 125, 128, 141, 144, 150, 157, 158, 159, 161, 169, 173, 188, 192, 196, 202, 204, 205, 221, 233, 234, 258, 260, 262, 263, 296, 308, 308, 312, 329, 330, 342, 345, 348, 358, 371, 374, 378, 385, 395, 408, 410, 415, 440, 461, 467, 467, 469, 477, 478, 491, 509, 521, 521, 522, 523, 587], "frequencies_at_zone_boundary_cm-1": {"q = (1/2, 0, 1/2)": [72, 75, 82, 83, 117, 118, 121, 122, 127, 129, 133, 134, 140, 142, 144, 146, 154, 158, 163, 164, 184, 186, 189, 189, 202, 204, 208, 212, 214, 217, 273, 275, 280, 287, 291, 292, 296, 297, 336, 338, 341, 342, 353, 366, 367, 369, 386, 392, 398, 399, 402, 411, 443, 450, 457, 463, 478, 478, 488, 490, 508, 513, 513, 515, 578, 584], "q = (0, 1/2, 1)": [90, 96, 97, 105, 106, 107, 108, 116, 121, 125, 131, 141, 141, 142, 148, 148, 156, 157, 167, 171, 181, 182, 186, 189, 194, 200, 207, 211, 219, 235, 246, 260, 262, 278, 291, 302, 311, 312, 328, 340, 342, 354, 359, 368, 368, 371, 376, 377, 398, 400, 402, 417, 440, 444, 450, 463, 463, 469, 481, 498, 514, 519, 522, 529, 573, 596], "q = (0, 0, 3/2)": [106, 106, 111, 111, 114, 114, 123, 123, 124, 124, 134, 134, 135, 135, 145, 145, 156, 156, 178, 178, 180, 180, 182, 182, 186, 186, 207, 207, 214, 214, 264, 264, 277, 277, 295, 295, 302, 302, 342, 342, 347, 347, 358, 358, 370, 370, 385, 385, 394, 394, 400, 400, 444, 444, 450, 450, 469, 469, 488, 488, 533, 533, 554, 554, 562, 562]}, "dispersion_cm-1": {"(ζ, 0, 0)": {"ζ = 0": [0, 0, 0, 116, 117, 117, 118, 118, 120, 124, 125, 128, 141, 144, 150, 157, 158, 159, 161, 169, 173, 188, 192, 196, 202, 204, 205, 221, 233, 234, 258, 260, 262, 263, 296, 308, 308, 312, 329, 330, 342, 345, 348, 358, 371, 374, 378, 385, 395, 408, 410, 415, 440, 461, 467, 467, 469, 477, 478, 491, 509, 521, 521, 522, 523, 587], "ζ = 3/4*": [89, 91, 96, 99, 114, 115, 116, 120, 125, 126, 129, 131, 138, 143, 146, 151, 152, 156, 161, 179, 180, 183, 185, 191, 196, 202, 207, 213, 227, 234, 247, 256, 262, 277, 287, 305, 305, 315, 332, 342, 345, 347, 359, 361, 365, 371, 383, 387, 394, 397, 406, 414, 440, 449, 460, 461, 465, 477, 486, 495, 505, 508, 537, 549, 562, 583], "ζ = 3/2": [90, 96, 97, 105, 106, 107, 108, 116, 121, 125, 131, 141, 141, 142, 148, 148, 156, 157, 167, 171, 181, 182, 186, 189, 194, 200, 207, 211, 219, 235, 246, 260, 262, 278, 291, 302, 311, 312, 328, 340, 342, 354, 359, 368, 368, 371, 376, 377, 398, 400, 402, 417, 440, 444, 450, 463, 463, 469, 481, 498, 514, 519, 522, 529, 573, 596]}, "(ζ, ζ, 0)": {"ζ = 0": [0, 0, 0, 116, 117, 117, 118, 118, 120, 124, 125, 128, 141, 144, 150, 157, 158, 159, 161, 169, 173, 188, 192, 196, 202, 204, 205, 221, 233, 234, 258, 260, 262, 263, 296, 308, 308, 312, 329, 330, 342, 345, 348, 358, 371, 374, 378, 385, 395, 408, 410, 415, 440, 461, 467, 467, 469, 477, 478, 491, 509, 521, 521, 522, 523, 587], "ζ = 1/3*": [69, 75, 102, 104, 106, 112, 117, 118, 123, 127, 132, 135, 139, 141, 141, 146, 152, 160, 163, 179, 180, 188, 190, 194, 194, 206, 208, 209, 228, 236, 250, 257, 262, 276, 285, 301, 311, 313, 331, 337, 344, 350, 354, 363, 367, 372, 381, 385, 395, 400, 405, 415, 439, 452, 455, 467, 472, 480, 480, 491, 501, 516, 527, 538, 556, 592], "ζ = 1/2": [95, 97, 97, 103, 104, 108, 109, 113, 122, 124, 132, 139, 140, 141, 150, 152, 153, 159, 170, 176, 178, 182, 185, 187, 194, 206, 210, 210, 225, 236, 246, 256, 263, 281, 286, 297, 312, 313, 330, 346, 346, 352, 357, 358, 366, 369, 384, 385, 396, 398, 402, 417, 438, 450, 453, 464, 475, 476, 482, 490, 500, 518, 534, 539, 563, 592]}, "(0, 0, ζ)": {"ζ = 0": [0, 0, 0, 116, 117, 117, 118, 118, 120, 124, 125, 128, 141, 144, 150, 157, 158, 159, 161, 169, 173, 188, 192, 196, 202, 204, 205, 221, 233, 234, 258, 260, 262, 263, 296, 308, 308, 312, 329, 330, 342, 345, 348, 358, 371, 374, 378, 385, 395, 408, 410, 415, 440, 461, 467, 467, 469, 477, 478, 491, 509, 521, 521, 522, 523, 587], "ζ = 3/4*": [74, 74, 105, 110, 111, 112, 112, 120, 122, 123, 124, 131, 140, 145, 150, 151, 157, 159, 174, 176, 178, 183, 185, 187, 197, 200, 209, 209, 218, 222, 263, 268, 269, 282, 290, 300, 301, 312, 335, 336, 345, 351, 352, 362, 364, 368, 385, 389, 398, 399, 408, 412, 446, 449, 452, 467, 473, 477, 482, 491, 503, 506, 514, 563, 566, 577], "ζ = 3/2": [106, 106, 111, 111, 114, 114, 123, 123, 124, 124, 134, 134, 135, 135, 145, 145, 156, 156, 178, 178, 180, 180, 182, 182, 186, 186, 207, 207, 214, 214, 264, 264, 277, 277, 295, 295, 302, 302, 342, 342, 347, 347, 358, 358, 370, 370, 385, 385, 394, 394, 400, 400, 444, 444, 450, 450, 469, 469, 488, 488, 533, 533, 554, 554, 562, 562]}}, "density_of_states": {"bin_width_cm-1": 40, "percent_of_modes": [0, 2, 9, 16, 11, 7, 5, 7, 8, 10, 4, 9, 6, 3, 3]}, "mean_frequency_cm-1": 288, "mean_frequency_by_element_cm-1": {"Sr": 140, "Ca": 252, "Rh": 255, "O": 373}, "debye_temperature_of_the_mean_frequency_K": 552, "widest_gap_cm-1": 21, "branch_groups": [{"branches": 30, "range_cm-1": [0, 236], "kinetic_energy_percent": {"Sr": 59, "O": 18, "Rh": 13, "Ca": 10}}, {"branches": 8, "range_cm-1": [245, 316], "kinetic_energy_percent": {"O": 68, "Ca": 26}}, {"branches": 14, "range_cm-1": [328, 417], "kinetic_energy_percent": {"O": 91}}, {"branches": 14, "range_cm-1": [438, 596], "kinetic_energy_percent": {"O": 90}}], "zero_point_energy_meV_per_atom": 53.5, "vibrational_free_energy_meV_per_atom": {"50 K": 53, "100 K": 52, "200 K": 41, "298 K": 22, "600 K": -76, "1000 K": -263}, "vibrational_entropy_J_per_K_mol_atoms": {"50 K": 1.3, "100 K": 5.6, "200 K": 14.9, "298 K": 22.6, "600 K": 38.4, "1000 K": 50.8}, "isochoric_heat_capacity_J_per_K_mol_atoms": {"50 K": 3.3, "100 K": 9.6, "200 K": 17.4, "298 K": 20.8, "600 K": 23.8, "1000 K": 24.5}, "isochoric_specific_heat_at_298_K_J_per_g_K": 0.456, "mean_on_site_force_constant_N_per_m": {"Sr": 112, "Ca": 170, "Rh": 521, "O": 144}, "rms_displacement_along_one_axis_at_298_K_Å": {"Sr": 0.076, "Ca": 0.073, "Rh": 0.057, "O": 0.082}, "rms_displacement_along_one_axis_at_0_K_Å": {"Sr": 0.039, "Ca": 0.044, "Rh": 0.03, "O": 0.057}, "rms_displacement_by_axis_at_298_K_Å": {"Sr": {"c": 0.075, "perpendicular to c": 0.076}, "Ca": {"c": 0.064, "perpendicular to c": 0.077}, "Rh": {"c": 0.054, "perpendicular to c": 0.058}, "O": {"c": 0.077, "perpendicular to c": 0.085}}}, "structure": {"cell": {"a": 9.716, "c": 11.435}, "sites": [["Sr", "18e", 0.3653, 0, 0.25], ["Ca", "6a", 0, 0, 0.25], ["Rh", "6b", 0, 0, 0], ["O", "36f", 0.0238, 0.1794, 0.395]], "relaxed_in": "r²SCAN", "starting_structure": "a calculated one from the Materials Cloud three-dimensional crystals database, as copied in the data set Massive Atomic Diversity"}, "ground_state": {"method": "r²SCAN", "program": "dft", "energy_above_hull_meV_per_atom": 0, "magnetic_order": "ferromagnetic"}, "notes_on_the_results": {"notes": ["With so small a gap the electrons are smeared by 0.15 eV, as a metal's are, which can put some of them across it.", "The band gap in r²SCAN is too small for Born charges, so the LO–TO splitting is left out near Γ, and the top of each band of modes may be too low. So may the highest frequency, and any gap between the bands may be too wide or not be real.", "The zone's boundary is listed only where a wave doubles the cell. The softest mode there has 58% of its kinetic energy on Sr, 16% on O and 16% on Rh, and moves the atoms mostly perpendicular to c.", "The forces are those of its calculated ferromagnetic order at 0 K.", "The remaining notes are on the crystal's structure and ground state.", "A distortion to a lower symmetry strains the crystal by up to 0.8% and shifts atoms by up to 0.04 Å, which is averaged out in the structure that is given.", "Without a U, the gap in r²SCAN of a compound with moments on an open d shell can be several times too narrow.", "The ground state leaves out spin–orbit coupling, which is strong on Rh, and can change or remove the moments, and with them the order and any gap."]}, "run_times": {"this_property": ["r²SCAN single point, 161 runs (spin-polarised): from 31 s (22 atoms, 128 k-points) to 3.8 min (44 atoms, 64 k-points) on 16 vCPUs (AMD EPYC), summing to 5.4 h.", "phonopy, phonon spectrum and thermal properties from given force constants (22 atoms): 3 s on 4 vCPUs (Intel Xeon).", "phonopy, phonon density of states from given force constants (22 atoms): 2 s on 4 vCPUs (Intel Xeon).", "phonopy, phonon dispersion from given force constants (22 atoms): 1 s on 4 vCPUs (Intel Xeon).", "Together these used 86 vCPU-hours."]}}